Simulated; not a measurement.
{"material": "amorphous SiO₂/largely crystalline HfO₂ with an oxide layer of 75% Ge and 25% Be", "family": "dipole layers between amorphous silica and largely crystalline hafnia", "design": {"dopant": "Ge", "codopant": "Be", "share": 25}, "added_cations_1e14_per_cm2": {"Be": 1.81, "Ge": 5.44}, "method": "Learned potentials made this structure. NEP89 quenched the two films, and PET-MAD relaxed them, and then, with every mass set to 25 u, melted the middle of the stack at 5000 K, held it at 3200 K for 4.5 ps, cooled it to 1400 K in 9 ps and then to 100 K, and relaxed it. r²SCAN at 500 eV (PAW, Γ point, dipole correction) then relaxed it for up to 12 steps, towards 0.12 eV/Å. Atoms tagged 0 stayed where the potentials put them, and those tagged 2 moved as one body. The undoped stacks' and crystalline oxides' values were calculated beforehand in the DFT code, with the same PAW files. A threshold shift is the vacuum step of a blank, which is the same stack with a layer of HfO₂, less this stack's.", "check_against_measurements": "This method missed its check: for six elements, differences between mean shifts were 0.32 V off, where 0.25 was allowed and predicting no change gives 0.44. That supports a large change's direction, and not its size. The other quantities are unchecked. No measured shift was compared for Be. No measured shift was compared for Ge.", "limits": "There is no silicon channel, gate metal or fixed charge, and the layer was put at the interface by hand. The potentials have no explicit long-range electrostatics. PET-MAD's energies favour large dipoles more than r²SCAN's do, so it probably exaggerates differences between layers. The slab's free faces can set its gap. The melt's height is fixed by an assumed volume for each oxide, which the added thickness mostly repeats.", "note": "This is one small glass. Its step scatters from glass to glass by 0.6 to 1.2 V, depending on the layer, so only the mean of many is a prediction. A state's shares are as the DFT code divides it among the atoms, and another division would give other shares.", "zero_of_the_shifts": "The blank only adds HfO₂ to HfO₂, which should shift nothing, yet its vacuum step lies 0.26 ± 0.05 V from that of the stack with no layer, for an unknown cause. So the zero of these shifts is unsure by about that much, and those from the blank were mostly more negative than the measured ones. This layer's mean shift is negative from the blank and positive from the stack with no layer, so the calculation doesn't show which way it moves a threshold.", "threshold_shift_of_all_cells_V": {"mean": -0.013, "standard_error": 0.083, "cells": 125, "mean_from_the_stack_with_no_layer": 0.26}, "r2SCAN": {"vacuum_step_hafnia_less_silica_eV": -1.69, "slab_gap_eV": 3.957, "highest_filled_state_shares": {"O": 0.96, "Si": 0.0, "Hf": 0.04, "Ge": 0.0, "Be": 0.0}, "lowest_empty_state_shares": {"O": 0.41, "Si": 0.0, "Hf": 0.56, "Ge": 0.02, "Be": 0.0}, "threshold_shift_V": 0.03, "largest_force_left_eV_per_angstrom": 0.327, "dopants": {"Be": {"effective_coordination_number": 3.4, "oxygen_bond_angstrom": 1.602, "share_of_its_oxygens_on_Si": 0.43, "share_of_its_oxygens_on_Hf": 0.71}, "Ge": {"effective_coordination_number": 3.95, "oxygen_bond_angstrom": 1.741, "share_of_its_oxygens_on_Si": 0.32, "share_of_its_oxygens_on_Hf": 0.47}}, "Si_O_Si_bridges": 42, "oxygens_on_one_Si": 12, "O_O_bonds": 0}, "structure_from_the_learned_potentials": {"cell_angstrom": [10.5, 10.5, 29.0], "elements": "O O O O O O Si O O O O Si O Si O O O O O O Si Si O O O Si O O Si Si O O Si O O O Si Si O O O Si O Si O Si O O O O O Si Si Si O O Si Si O Si O Si O Si O O O Si O O O Si O Hf Hf O O Hf O Hf Hf O O Hf O O Hf O O O O O Hf Hf Hf O O O O O O Hf O Hf O O O Hf O Hf O Hf Hf Hf O O Hf O O O O O O Hf O O O O O O O O Hf O O O Hf Hf O O Hf Hf O O O Ge O O O O Be O Ge Ge O O Ge Be O O O Ge Ge O O O", "tags": "0111001010010010101010111001010000101100101101000110011100100100110111011222112211222222211111112221222212221112211111212111122211211221212221111111111111111111111111", "positions_angstrom": [[5.513, 0.102, 5.667], [9.46, 0.76, 9.918], [8.276, 5.001, 14.006], [6.538, 6.981, 10.145], [1.048, 9.253, 6.431], [4.401, 6.578, 8.556], [4.338, 3.766, 9.822], [0.268, 1.223, 5.626], [4.027, 2.89, 13.392], [9.171, 1.807, 7.612], [7.974, 6.078, 5.498], [4.427, 3.427, 14.889], [6.774, 4.021, 6.476], [9.333, 6.546, 8.24], [6.678, 0.327, 10.097], [2.059, 8.61, 8.745], [1.548, 6.378, 15.597], [5.366, 3.629, 8.558], [9.175, 6.578, 9.849], [2.837, 3.448, 9.118], [5.256, 7.626, 9.441], [8.251, 4.642, 6.277], [4.181, 5.113, 10.785], [8.344, 0.409, 12.221], [8.41, 8.97, 10.349], [6.03, 10.327, 8.681], [4.247, 4.987, 6.513], [4.926, 2.705, 10.895], [10.263, 1.562, 8.765], [2.631, 8.459, 10.27], [8.074, 7.434, 7.685], [4.642, 2.486, 6.259], [9.298, 1.867, 5.992], [9.106, 3.44, 5.555], [5.115, 10.093, 16.999], [2.879, 0.58, 6.166], [4.886, 1.988, 12.344], [3.552, 6.163, 11.864], [4.71, 0.629, 8.141], [7.489, 8.835, 5.571], [4.084, 0.599, 12.089], [4.408, 0.924, 6.551], [7.888, 7.29, 12.223], [2.475, 0.518, 11.918], [7.22, 0.104, 7.628], [5.257, 7.436, 14.101], [5.75, 8.758, 8.444], [9.016, 5.047, 7.666], [2.831, 7.26, 6.61], [1.953, 1.808, 11.082], [2.039, 9.69, 11.11], [1.318, 0.357, 6.547], [1.547, 7.996, 7.337], [1.622, 3.12, 10.191], [4.737, 6.994, 12.605], [1.256, 4.339, 11.169], [7.268, 7.373, 6.252], [4.265, 6.544, 6.934], [6.328, 1.729, 13.023], [5.257, 3.793, 6.945], [1.049, 0.831, 8.084], [7.723, 1.107, 13.553], [5.643, 7.14, 6.291], [7.098, 10.354, 6.016], [4.255, 8.504, 10.36], [2.402, 7.043, 11.06], [0.276, 7.023, 7.62], [8.213, 0.037, 10.648], [6.72, 6.831, 14.513], [0.274, 2.952, 9.349], [8.124, 0.929, 5.354], [8.025, 7.438, 10.63], [1.558, 9.928, 19.83], [0.384, 1.838, 23.215], [0.384, 7.093, 23.213], [5.637, 2.991, 23.637], [7.684, 0.058, 14.824], [6.672, 9.264, 16.106], [9.138, 8.242, 23.638], [9.135, 9.678, 22.109], [0.285, 8.484, 19.159], [8.765, 1.73, 19.58], [2.129, 8.24, 23.639], [7.384, 7.094, 23.218], [7.384, 0.589, 21.629], [3.883, 0.588, 21.627], [2.134, 4.427, 22.117], [5.635, 8.242, 23.646], [9.135, 5.8, 23.587], [3.638, 1.86, 18.172], [3.022, 3.906, 15.639], [0.276, 2.534, 15.857], [7.301, 6.79, 19.122], [1.626, 2.653, 17.355], [7.485, 0.184, 19.283], [9.451, 5.623, 16.467], [7.388, 3.315, 21.822], [3.884, 5.84, 21.631], [0.387, 5.831, 21.634], [9.224, 9.676, 19.932], [0.386, 3.306, 21.824], [3.884, 7.091, 23.218], [5.631, 0.551, 23.583], [2.133, 9.676, 22.108], [0.636, 4.423, 14.223], [0.384, 8.555, 21.815], [2.137, 5.798, 23.588], [5.636, 4.431, 22.112], [1.409, 2.535, 19.35], [3.536, 6.429, 19.575], [5.079, 2.17, 15.734], [5.634, 9.679, 22.114], [9.138, 4.429, 22.116], [7.628, 3.39, 18.858], [5.618, 10.35, 20.026], [1.005, 4.513, 17.696], [9.374, 3.903, 15.432], [6.358, 1.752, 18.587], [2.132, 2.988, 23.645], [8.435, 2.942, 16.978], [3.885, 3.314, 21.827], [0.336, 8.212, 17.195], [2.366, 4.795, 20.023], [4.76, 1.803, 19.845], [10.287, 6.366, 12.463], [9.133, 0.548, 23.582], [3.885, 8.562, 21.829], [0.384, 0.582, 21.63], [7.107, 5.157, 18.197], [9.205, 4.313, 19.945], [7.383, 5.841, 21.634], [10.494, 10.257, 15.209], [0.416, 5.295, 19.426], [9.135, 2.99, 23.642], [5.632, 5.8, 23.586], [5.661, 3.591, 20.047], [7.385, 1.845, 23.211], [0.221, 1.084, 19.651], [7.383, 8.562, 21.827], [2.133, 0.546, 23.58], [3.883, 1.841, 23.213], [9.292, 1.0, 16.153], [1.628, 7.138, 19.66], [9.478, 6.903, 19.338], [5.642, 4.427, 14.756], [4.243, 1.029, 16.706], [5.452, 8.974, 14.493], [1.818, 0.482, 13.379], [0.239, 0.891, 17.678], [4.189, 6.736, 15.112], [6.785, 5.307, 14.518], [2.57, 1.012, 16.057], [0.968, 5.144, 12.65], [10.373, 7.007, 16.056], [7.119, 8.02, 17.601], [5.437, 6.961, 19.758], [8.841, 6.619, 13.479], [1.963, 4.884, 15.026], [2.647, 5.53, 13.092], [2.584, 8.93, 15.321], [8.008, 10.446, 17.343], [1.679, 10.376, 14.993], [2.947, 7.413, 16.085], [3.416, 7.098, 17.695], [8.682, 2.2, 14.314], [9.463, 7.703, 14.72]]}, "structure_after_r2SCAN": {"cell_angstrom": [10.5, 10.5, 29.0], "elements": "O O O O O O Si O O O O Si O Si O O O O O O Si Si O O O Si O O Si Si O O Si O O O Si Si O O O Si O Si O Si O O O O O Si Si Si O O Si Si O Si O Si O Si O O O Si O O O Si O Hf Hf O O Hf O Hf Hf O O Hf O O Hf O O O O O Hf Hf Hf O O O O O O Hf O Hf O O O Hf O Hf O Hf Hf Hf O O Hf O O O O O O Hf O O O O O O O O Hf O O O Hf Hf O O Hf Hf O O O Ge O O O O Be O Ge Ge O O Ge Be O O O Ge Ge O O O", "tags": "0111001010010010101010111001010000101100101101000110011100100100110111011222112211222222211111112221222212221112211111212111122211211221212221111111111111111111111111", "positions_angstrom": [[5.513, 0.102, 5.667], [9.46, 0.688, 9.868], [8.072, 4.885, 14.158], [6.528, 6.957, 10.128], [1.048, 9.253, 6.431], [4.401, 6.578, 8.556], [4.332, 3.693, 9.81], [0.268, 1.223, 5.626], [3.924, 2.846, 13.408], [9.171, 1.807, 7.612], [7.974, 6.078, 5.498], [4.278, 3.304, 14.955], [6.774, 4.021, 6.476], [9.333, 6.546, 8.24], [6.685, 0.295, 10.09], [2.059, 8.61, 8.745], [1.356, 6.234, 15.724], [5.366, 3.629, 8.558], [9.174, 6.565, 9.846], [2.837, 3.448, 9.118], [5.253, 7.626, 9.438], [8.251, 4.642, 6.277], [4.248, 5.016, 10.771], [8.327, 0.451, 12.166], [8.386, 8.908, 10.483], [6.03, 10.327, 8.681], [4.247, 4.987, 6.513], [4.791, 2.565, 10.876], [10.263, 1.562, 8.765], [2.618, 8.327, 10.252], [8.074, 7.434, 7.685], [4.642, 2.486, 6.259], [9.298, 1.867, 5.992], [9.106, 3.44, 5.555], [4.973, 9.762, 16.777], [2.879, 0.58, 6.166], [4.726, 1.9, 12.351], [3.519, 6.027, 11.805], [4.71, 0.629, 8.141], [7.489, 8.835, 5.571], [3.937, 0.498, 12.153], [4.408, 0.924, 6.551], [7.864, 7.028, 12.227], [2.358, 0.359, 11.83], [7.22, 0.104, 7.628], [5.052, 7.347, 14.049], [5.75, 8.758, 8.444], [9.016, 5.047, 7.666], [2.831, 7.26, 6.61], [1.947, 1.483, 10.747], [1.965, 9.419, 11.226], [1.318, 0.357, 6.547], [1.547, 7.996, 7.337], [1.648, 2.971, 10.173], [4.722, 6.851, 12.544], [1.393, 3.88, 11.47], [7.268, 7.373, 6.252], [4.265, 6.544, 6.934], [6.179, 1.621, 12.969], [5.257, 3.793, 6.945], [1.049, 0.831, 8.084], [7.556, 0.984, 13.473], [5.643, 7.14, 6.291], [7.098, 10.354, 6.016], [4.236, 8.466, 10.372], [2.407, 6.851, 10.906], [0.276, 7.023, 7.62], [8.217, -0.001, 10.628], [6.479, 6.848, 14.766], [0.262, 2.96, 9.361], [8.124, 0.929, 5.354], [8.006, 7.363, 10.656], [1.274, 9.534, 19.677], [0.053, 1.409, 22.978], [0.054, 6.664, 22.976], [5.306, 2.562, 23.399], [7.503, -0.194, 14.617], [6.555, 8.904, 15.881], [8.807, 7.813, 23.401], [8.804, 9.249, 21.872], [-0.014, 8.082, 19.088], [8.42, 1.244, 19.33], [1.798, 7.811, 23.402], [7.053, 6.665, 22.981], [7.053, 0.16, 21.391], [3.553, 0.159, 21.389], [1.804, 3.998, 21.879], [5.304, 7.813, 23.408], [8.804, 5.371, 23.35], [3.355, 1.385, 18.02], [2.884, 3.656, 15.775], [0.082, 2.159, 15.682], [7.027, 6.429, 19.095], [1.432, 2.15, 17.178], [7.129, -0.411, 18.943], [9.261, 5.454, 16.573], [7.057, 2.886, 21.585], [3.553, 5.411, 21.394], [0.056, 5.402, 21.396], [8.906, 9.277, 19.742], [0.055, 2.876, 21.587], [3.553, 6.662, 22.98], [5.3, 0.122, 23.346], [1.802, 9.246, 21.871], [0.545, 4.276, 14.45], [0.053, 8.126, 21.578], [1.806, 5.369, 23.351], [5.305, 4.002, 21.875], [0.918, 2.286, 19.095], [3.258, 6.027, 19.344], [4.924, 1.956, 15.683], [5.303, 9.25, 21.877], [8.807, 4.0, 21.878], [7.308, 2.973, 18.726], [5.286, 9.859, 19.802], [0.835, 4.136, 17.21], [9.238, 3.679, 15.497], [6.066, 1.29, 18.4], [1.801, 2.558, 23.407], [8.281, 2.661, 16.936], [3.554, 2.884, 21.59], [-0.044, 8.104, 17.122], [2.056, 4.38, 19.741], [4.501, 1.323, 19.666], [10.253, 5.864, 12.409], [8.802, 0.119, 23.345], [3.554, 8.133, 21.592], [0.053, 0.152, 21.393], [6.86, 4.822, 18.112], [8.94, 3.866, 19.724], [7.052, 5.412, 21.397], [10.281, 9.974, 14.938], [0.114, 4.857, 19.106], [8.804, 2.561, 23.404], [5.302, 5.371, 23.349], [5.338, 3.163, 19.829], [7.054, 1.416, 22.974], [-0.151, 0.72, 19.431], [7.053, 8.133, 21.59], [1.802, 0.117, 23.343], [3.552, 1.412, 22.975], [9.111, 0.686, 15.937], [1.314, 6.659, 19.374], [9.204, 6.475, 19.238], [5.48, 4.342, 14.936], [4.102, 0.703, 16.514], [5.233, 8.91, 14.288], [1.558, 0.518, 13.22], [0.075, 0.477, 17.477], [3.989, 6.634, 15.035], [6.612, 5.28, 14.749], [2.427, 0.7, 15.836], [1.062, 4.823, 12.873], [10.164, 6.824, 16.026], [6.878, 8.004, 17.846], [5.136, 6.513, 19.665], [8.868, 6.275, 13.386], [1.564, 4.576, 15.767], [2.658, 5.476, 13.068], [2.312, 8.686, 14.999], [7.813, 10.137, 17.05], [1.458, 10.168, 14.728], [2.75, 7.317, 15.987], [3.245, 7.053, 17.605], [8.454, 2.056, 14.316], [9.362, 7.431, 14.603]]}, "run_times": ["melt and quench of 2 cells with the learned potential PET-MAD, 64 runs (166 atoms): 2,776 to 7,722 s each on 4 vCPUs (AMD EPYC, Intel Xeon).", "r²SCAN relaxation, 128 runs (166 atoms): 108 to 814 s each on 16 vCPUs (AMD EPYC, Intel Xeon).", "HSE06 single point, 4 runs (166 atoms): 473 to 689 s each on 16 vCPUs (AMD EPYC)."]}